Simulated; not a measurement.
{"formula": "InGaSe3", "space_group": "P2_1/m", "property": "relaxed structure and formation energy", "method": {"name": "r²SCAN+rVV10", "program": "dft", "known_error": "On layered crystals in our tests, it missed measured formation enthalpies by 0.08 eV per atom and volumes by 1.9% on average. Its competing phases and elements may have used any of our builds. Put on one zero, their energies agreed within 0.13 meV per atom in nine of ten, but about one magnetic run in fifty ended in another state."}, "notes": ["DFT took every step of the relaxation. No distortion of lower symmetry was looked for, except any that an order of spins or orbitals brings, so the crystal may be unstable against one.", "The hull is built from a list of measured and predicted phases of these elements, in the same method. Most of those were relaxed by a learned potential and then loosely by DFT, which in a few left the potential's cell as it was.", "A label such as Se1 counts that element's sites, in the structure's order.", "The formation energy is relative to fcc In, α-Ga and trigonal Se.", "The gap in r²SCAN+rVV10 is typically 20 to 30% too narrow, by our tests."], "caution": "Some of these results are doubtful; see the notes after them.", "values": {"formation_energy_eV_per_atom": -0.647, "energy_above_hull_meV_per_atom": 47, "cohesive_energy_eV_per_atom": 3.4, "band_gap_eV": 1.47, "gap_is_direct": false, "least_direct_gap_eV": 1.53, "density_g_per_cm3": 5.29, "volume_Å3_per_atom": 26.45, "magnetic_order": "none", "dimensions_of_bonding": 2, "is_polar": false, "nearest_neighbours_Å": {"Ga–Se": 2.36, "In–Se": 2.68}, "neighbours": {"In": "6 Se at 2.68 to 2.94 Å [InSe₆ octahedron, angles 87 to 95°]", "Ga": "4 Se (1 at 2.36, 2 at 2.43 and 1 at 2.48 Å) [GaSe₄ tetrahedron, angles 102 to 130°]", "Se1": "1 Ga at 2.36 Å and 2 In at 2.68 Å", "Se2": "2 Ga at 2.43 Å (105° apart) and 1 In at 2.75 Å", "Se3": "1 Ga at 2.48 Å and 3 In (2 at 2.77 and 1 at 2.94 Å)"}, "shortest_distances_of_other_pairs_Å": {"In–Ga": 3.53, "In–In": 3.87, "Ga–Ga": 3.87}, "lowest_mixture_of_other_formulas": [{"formula": "Ga2Se3", "space_group": "Cc", "share_of_atoms": 0.5, "formation_energy_eV_per_atom": -0.694, "structure_is_from": "the Materials Project"}, {"formula": "In2Se3", "space_group": "I4_1/amd", "share_of_atoms": 0.5, "formation_energy_eV_per_atom": -0.674, "structure_is_by_analogy": true}], "energy_above_that_mixture_meV_per_atom": 37}, "structure": {"cell": {"a": 6.523, "b": 3.872, "c": 11.259, "beta": 111.52}, "sites": [["In", "2e", 0.1212, 0.25, 0.1753], ["Ga", "2e", 0.3942, 0.25, 0.7408], ["Se", "2e", 0.0149, 0.25, 0.706], ["Se", "2e", 0.4692, 0.75, 0.6322], ["Se", "2e", 0.7192, 0.25, -0.0564]], "relaxed_in": "r²SCAN+rVV10", "before_relaxation": {"source": "a calculated one from the Alexandria database", "space_group": "P2_1/m", "cell": {"a": 6.872, "b": 3.922, "c": 13.339, "beta": 104.57}, "sites": [["In", "2e", 0.1097, 0.25, 0.26], ["Ga", "2e", 0.3145, 0.25, 0.8004], ["Se", "2e", 0.0427, 0.25, 0.6395], ["Se", "2e", 0.6247, 0.25, 0.746], ["Se", "2e", 0.7625, 0.25, 0.1003]]}}, "notes_on_the_results": {"notes": ["The crystal's relaxation moved far from the starting structure.", "Through its 6 Se, In shares edges with 4 In and 2 Ga, and corners with 3 Ga. Through its 4 Se, Ga shares edges with 2 In, and corners with 3 In and 2 Ga (Ga–Se–Ga 105°).", "The strongest bonds, judged by their lengths, form layers, and the shortest contact between those is Se–Se at 3.69 Å.", "The crystal lies 47 meV per atom above another structure of this formula, one from the Materials Project in space group P6_1. That structure has a formation energy of −0.694 eV per atom and 26.6 Å³ per atom, and is listed with 30 atoms in its primitive cell. On its own mesh of k-points, that structure's gap is 1.9 eV in r²SCAN+rVV10.", "No moments survive from a start with parallel spins.", "The band gap is indirect, from a point near k = (0.25, 0, −0.17) to a point near k = (0.32, 0, 0.27). At their nearest, the two edges' k-points lie 0.30 Å⁻¹ apart. The least direct gap lies at a point near k = (0.34, 0, 0.2). Here k is in the reciprocal axes of the conventional cell."]}, "run_times": {"relaxation_and_ground_state": ["The learned potential PET-MAD, first guess at the structure, which DFT may not use (10 atoms): 13 s on 4 vCPUs (Intel Xeon).", "r²SCAN+rVV10 single point, 2 runs (10 atoms, spin-polarised): 25 s (30 k-points) and 28 s (36 k-points) on 4 vCPUs (Intel Xeon).", "r²SCAN+rVV10 relaxation, 5 runs (10 atoms): from 9 s (150 k-points, 3 steps) to 33 s (30 k-points, 15 steps) on 16 vCPUs (Intel Xeon), summing to 84 s.", "r²SCAN+rVV10 relaxation, 2 runs (10 atoms): 15 s (24 k-points, 2 steps) and 36 s (18 k-points, 12 steps) on 4 vCPUs (Intel Xeon).", "r²SCAN+rVV10 single point with band energies (10 atoms, 36 k-points, bands at 85 k-points): 13 s on 16 vCPUs (Intel Xeon).", "r²SCAN+rVV10 single point with band energies, 2 runs (10 atoms, 36 k-points): 19 s (bands at 40 k-points) and 21 s (bands at 35 k-points) on 4 vCPUs (Intel Xeon).", "Together these used 36 vCPU-minutes."]}}